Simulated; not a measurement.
{"material": "LaSe on α-Ga₂O₃(0001)", "family": "contacts to zinc oxide and gallium oxide", "design": {"semiconductor": "alpha-Ga2O3", "face": "(0001)", "contact": "LaSe"}, "name": "LaSe on α-Ga₂O₃(0001)", "semiconductor": "alpha-Ga2O3", "semiconductor_face": "(0001)", "contact": "LaSe", "contact_structure": "relaxed from COD 1539378", "contact_space_group": "Fm-3m", "spin": "none, so any magnetic order is left out", "terminating_element": null, "segregated_element": null, "method": "Periodic cells of alternating semiconductor and contact, each with two interfaces and its own orientation of the contact, which takes the strain. The learned potential PET-MAD chose each cell's endings and arrangement. Our DFT code then relaxed all but the semiconductor's middle in r²SCAN (PAW, 480 eV). A barrier joins r²SCAN's Fermi level to the bulk's HSE06 band edges through the electrostatic potential in that middle, with spin–orbit coupling in the valence edge. It and the interface energy are means of the cell's two interfaces. The interface energy is against the bulk semiconductor and the strained contact, whose strain energy is the learned potential's, at the chemical potentials given, which are in the middle of any range that is left free, and against the pure element for any added atoms. That with no reservoir has each cell at the potentials that favour it least, of those that the two crystals allow. A relaxation has settled once its forces are under 0.12 eV/Å and the next step promises under 0.03 eV, or once they are under 0.35 eV/Å and two steps have gained under 0.03 eV.", "check_against_measurements": {"summary": "This method failed its comparison with measurements on such contacts. Against published electron barriers of 28 contacts on ZnO and β-Ga₂O₃, it was 0.57 eV off (root mean square), and 0.28 eV too low on average. The difference between two contacts was 0.75 eV off, which is worse than the 0.25 eV of predicting none, as it makes barriers vary with the metal far more than measured ones do. Compounds and interface energies are unchecked. That comparison came before the search was made to favour stoichiometric faces, and a rerun of most of its cases was still worse than predicting none. The calculated gaps of ZnO and β-Ga₂O₃ are only 2.50 and 4.19 eV, against a measured 3.35 (as quoted in Allen's thesis, University of Canterbury, 2008) and 4.88 (as quoted by Mock et al., Physical Review B 96, 245205, 2017), so hole barriers are probably too low. So these values are this method's, and aren't known to be a real contact's.", "properties": {}}, "notes": ["every interface is clean and at 0 K; the search lets the outer 3 to 4 Å of each crystal mix, which for a reactive metal can take up most or all of the contact, as that may be only 11 Å thick", "the search is short and can miss the lowest arrangement, and the barriers have no image lowering or band bending", "the k-mesh is shifted to leave out the zone's centre, so states at a band's very edge aren't sampled; a negative barrier means that the Fermi level lies in the band, and its size is rough", "VASP supplied the band edges' small steps from the k-mesh to the true extrema, and the spin–orbit shift", "in choosing the cells, any more or less O than a stoichiometric face has was priced at whichever end of the semiconductor's range of chemical potentials favours it least"], "caution": "Some of these results are doubtful; see the notes after them.", "electron_barrier_eV": 0.76, "hole_barrier_eV": 3.86, "hse06_band_gap_eV": 4.62, "interface_energy_J_per_m2": -2.34, "interface_energy_with_no_reservoir_J_per_m2": 0.5, "values_are": "means over the cells", "cells_without_a_result": 0, "barrier_standard_error_eV": 0.45, "barrier_standard_error_is": "from the difference between a cell's two interfaces", "chemical_potentials_against_the_elements_eV": {"Ga": -2.59, "O": -1.72, "La": -2.26, "Se": -2.26}, "cells": [{"contact_face": "(111)", "contact_strains_percent": [-0.0, -0.0], "area_angstrom2": 64.5, "formula": "Ga60La20O98Se16", "electron_barrier_eV": 0.76, "hole_barrier_eV": 3.86, "interface_energy_J_per_m2": -2.34, "rough_electron_barriers_at_the_semiconductors_upper_and_lower_faces_from_the_field_in_its_middle_eV": [0.32, 1.21], "k_mesh": [4, 4, 1], "largest_force_eV_per_angstrom": 0.316, "relaxation_settled": true, "thickest_mixed_layer_angstrom": 1.2, "contact_atoms": 36, "contact_atoms_over_3.6_angstrom_from_the_semiconductors": 25, "structure_from_the_learned_potential": {"lattice_angstrom": [[0.0, 8.633, 0.0], [-7.476, -4.317, 0.0], [-3.552, -0.868, 41.11]], "species": ["Se", "Se", "Se", "Se", "La", "La", "O", "O", "O", "La", "O", "O", "O", "La", "O", "Ga", "O", "Ga", "Ga", "Ga", "Ga", "O", "O", "O", "O", "O", "O", "O", "O", "O", "Ga", "Ga", "Ga", "Ga", "Ga", "Ga", "O", "O", "O", "O", "O", "O", "O", "O", "O", "Ga", "Ga", "Ga", "Ga", "Ga", "Ga", "O", "O", "O", "O", "O", "O", "O", "O", "O", "Ga", "Ga", "Ga", "Ga", "Ga", "Ga", "O", "O", "O", "O", "O", "O", "O", "O", "O", "Ga", "Ga", "Ga", "Ga", "Ga", "Ga", "O", "O", "O", "O", "O", "O", "O", "O", "O", "Ga", "Ga", "Ga", "Ga", "Ga", "Ga", "O", "O", "O", "O", "O", "O", "O", "O", "O", "Ga", "Ga", "Ga", "Ga", "Ga", "Ga", "O", "O", "O", "O", "O", "O", "O", "O", "O", "Ga", "Ga", "Ga", "Ga", "Ga", "Ga", "O", "O", "O", "O", "O", "O", "O", "O", "O", "Ga", "Ga", "Ga", "Ga", "Ga", "Ga", "O", "O", "O", "O", "O", "O", "O", "O", "O", "Ga", "Ga", "Ga", "Ga", "Ga", "Ga", "O", "O", "O", "O", "O", "O", "Ga", "O", "O", "O", "La", "La", "La", "La", "Se", "Se", "Se", "Se", "La", "La", "La", "La", "Se", "Se", "Se", "Se", "La", "La", "La", "La", "Se", "Se", "Se", "Se", "La", "La", "La", "La"], "cartesian_positions_angstrom": [[-3.892, 5.153, -15.596], [-0.209, 7.316, -15.572], [-0.216, 3.06, -15.473], [-3.901, 0.837, -15.441], [-2.593, 6.984, -13.282], [-1.691, 3.504, -12.566], [-4.662, -1.223, -12.622], [-0.343, 5.85, -12.318], [-3.266, 5.022, -12.354], [-5.574, 0.691, -11.922], [-2.963, 1.708, -11.824], [-0.192, 0.449, -11.64], [-7.184, -1.122, -11.318], [-5.362, -3.069, -11.286], [-5.634, 3.006, -11.179], [-0.106, 7.281, -11.156], [-2.183, -1.052, -11.076], [-1.85, 0.814, -10.732], [-7.434, -1.292, -9.5], [-4.981, 2.84, -9.422], [-2.46, 7.077, -9.308], [-0.929, 1.424, -9.124], [-0.585, 7.164, -9.138], [-3.48, 5.63, -9.068], [-5.857, 1.25, -9.106], [-5.665, -1.546, -9.039], [-3.227, 2.786, -8.968], [-0.86, 4.487, -8.964], [-3.212, 0.106, -8.972], [-5.778, 4.449, -8.939], [-4.933, -0.041, -8.082], [-2.508, 4.295, -8.078], [-7.448, -4.296, -8.051], [-7.434, 1.397, -7.727], [-4.976, 5.742, -7.665], [-2.516, 1.46, -7.651], [-1.507, 0.011, -6.796], [-1.716, 5.698, -6.824], [-6.698, 2.952, -6.795], [-4.194, -1.348, -6.773], [-6.714, -2.983, -6.757], [-6.494, -0.017, -6.769], [-1.723, 2.978, -6.743], [-4.22, 1.311, -6.741], [-4.01, 4.323, -6.722], [0.001, 2.89, -5.89], [-2.471, -1.442, -5.887], [-4.991, 2.87, -5.889], [-4.983, 0.003, -5.295], [-7.474, -4.306, -5.283], [-2.505, 4.311, -5.292], [-3.239, -0.13, -4.512], [-0.758, 1.571, -4.497], [-3.475, 2.872, -4.492], [-5.743, 4.19, -4.506], [-3.242, 5.885, -4.497], [-5.959, -1.438, -4.503], [-0.761, 4.199, -4.514], [-5.744, 1.566, -4.498], [-0.971, 7.2, -4.509], [-2.492, 1.439, -3.657], [-4.984, -2.878, -3.657], [0.0, 5.755, -3.657], [0.0, 2.878, -3.064], [-2.492, -1.439, -3.064], [-4.984, 2.878, -3.064], [-6.72, 0.128, -2.24], [-1.736, 2.75, -2.24], [-6.498, -2.878, -2.24], [-1.736, 0.128, -2.24], [-4.228, -1.567, -2.24], [-1.513, 5.755, -2.24], [-4.228, 4.445, -2.24], [-6.72, 2.75, -2.24], [-4.005, 1.439, -2.24], [-4.984, 0.0, -1.417], [-7.476, -4.316, -1.417], [-2.492, 4.316, -1.417], [-2.492, 1.439, -0.823], [-4.984, 5.755, -0.823], [-7.476, 1.439, -0.823], [-0.757, 1.311, 0.0], [-5.741, -1.311, 0.0], [-0.979, 4.316, 0.0], [-3.249, 5.627, 0.0], [-0.757, 7.322, 0.0], [-3.471, 0.0, 0.0], [-5.741, 1.311, 0.0], [-3.249, 3.006, 0.0], [-5.963, 4.316, 0.0], [0.0, 2.878, 0.823], [-2.492, -1.439, 0.823], [-4.984, 2.878, 0.823], [-4.984, 0.0, 1.417], [-7.476, -4.316, 1.417], [-2.492, 4.316, 1.417], [-4.228, 1.567, 2.24], [-6.72, -0.128, 2.24], [-4.005, -1.439, 2.24], [-6.72, -2.75, 2.24], [-1.736, -0.128, 2.24], [-6.498, 2.878, 2.24], [-1.736, 5.884, 2.24], [-4.228, 4.188, 2.24], [-1.513, 2.878, 2.24], [-2.492, 1.439, 3.064], [-4.984, -2.878, 3.064], [0.0, 5.755, 3.064], [0.0, 2.878, 3.657], [-2.492, -1.439, 3.657], [-4.984, 2.878, 3.657], [-5.748, -1.565, 4.522], [-3.247, 0.122, 4.522], [-5.957, 1.444, 4.523], [-0.757, 7.07, 4.513], [-5.743, 4.443, 4.514], [-0.974, 1.438, 4.513], [-3.257, 2.742, 4.502], [-0.745, 4.442, 4.503], [-3.473, 5.767, 4.502], [-4.984, 0.0, 5.319], [-7.476, -4.316, 5.314], [-2.492, 4.317, 5.258], [-2.498, 1.426, 5.891], [-4.992, -2.864, 5.891], [0.016, 5.757, 5.892], [-1.737, 2.983, 6.717], [-1.713, 5.638, 6.719], [-4.024, 4.331, 6.718], [-4.237, -1.3, 6.783], [-4.23, 1.296, 6.784], [-6.483, 0.004, 6.784], [-6.723, 3.002, 6.792], [-1.513, 0.008, 6.791], [-6.711, -3.008, 6.793], [-4.983, 2.89, 7.536], [-2.48, 7.19, 7.537], [-0.01, 2.871, 7.536], [-2.491, 4.318, 8.051], [-4.984, 0.0, 8.172], [-7.474, 4.317, 8.197], [-0.766, 4.129, 8.877], [-3.19, 5.906, 8.879], [-3.516, 2.918, 8.878], [-3.225, -0.082, 9.083], [-5.79, 1.564, 9.082], [-5.932, -1.48, 9.085], [-0.94, 7.244, 9.118], [-0.732, 1.512, 9.117], [-5.8, 4.198, 9.121], [-0.113, 5.637, 9.738], [-2.536, 1.599, 9.738], [-4.822, 5.717, 9.74], [-7.359, -1.446, 10.432], [-2.543, -1.332, 10.432], [-5.048, 2.782, 10.432], [-1.61, 5.765, 11.039], [-1.679, 2.831, 11.041], [-4.181, 4.356, 11.044], [-6.855, 0.239, 11.236], [-3.84, 1.503, 11.235], [-4.254, -1.742, 11.239], [-2.491, 4.319, 11.961], [-1.922, -0.358, 12.03], [-6.203, 2.828, 12.032], [-6.825, -2.471, 12.033], [-4.982, 0.005, 12.466], [-1.526, 1.658, 13.023], [-0.67, 6.485, 13.022], [-5.283, 4.811, 13.022], [-3.82, 2.126, 15.096], [-3.734, -2.074, 15.099], [-7.41, -0.049, 15.104], [-0.001, 0.001, 15.213], [-2.536, 0.003, 16.917], [-6.207, -2.128, 16.922], [-2.499, 4.314, 16.799], [-6.219, 2.119, 16.921], [-1.259, 2.173, 18.602], [-4.982, -0.004, 18.664], [-1.267, 6.454, 18.602], [-4.964, 4.306, 18.611], [-3.738, -2.17, 20.368], [-0.01, -0.005, 20.352], [-3.733, 2.154, 20.369], [-0.013, 4.31, 20.353], [-2.486, -0.012, 22.192], [-6.255, -2.15, 22.168], [-2.47, 4.302, 22.166], [-6.249, 2.138, 22.157], [-4.972, 4.301, 23.922], [-1.248, 6.433, 24.031], [-4.989, 0.006, 24.024], [-1.27, 2.157, 24.042]]}, "structure_relaxed_in_r2scan": {"lattice_angstrom": [[0.0, 8.633, 0.0], [-7.476, -4.317, 0.0], [-3.832, -0.887, 40.985]], "species": ["Se", "Se", "Se", "Se", "La", "La", "O", "O", "O", "La", "O", "O", "O", "La", "O", "Ga", "O", "Ga", "Ga", "Ga", "Ga", "O", "O", "O", "O", "O", "O", "O", "O", "O", "Ga", "Ga", "Ga", "Ga", "Ga", "Ga", "O", "O", "O", "O", "O", "O", "O", "O", "O", "Ga", "Ga", "Ga", "Ga", "Ga", "Ga", "O", "O", "O", "O", "O", "O", "O", "O", "O", "Ga", "Ga", "Ga", "Ga", "Ga", "Ga", "O", "O", "O", "O", "O", "O", "O", "O", "O", "Ga", "Ga", "Ga", "Ga", "Ga", "Ga", "O", "O", "O", "O", "O", "O", "O", "O", "O", "Ga", "Ga", "Ga", "Ga", "Ga", "Ga", "O", "O", "O", "O", "O", "O", "O", "O", "O", "Ga", "Ga", "Ga", "Ga", "Ga", "Ga", "O", "O", "O", "O", "O", "O", "O", "O", "O", "Ga", "Ga", "Ga", "Ga", "Ga", "Ga", "O", "O", "O", "O", "O", "O", "O", "O", "O", "Ga", "Ga", "Ga", "Ga", "Ga", "Ga", "O", "O", "O", "O", "O", "O", "O", "O", "O", "Ga", "Ga", "Ga", "Ga", "Ga", "Ga", "O", "O", "O", "O", "O", "O", "Ga", "O", "O", "O", "La", "La", "La", "La", "Se", "Se", "Se", "Se", "La", "La", "La", "La", "Se", "Se", "Se", "Se", "La", "La", "La", "La", "Se", "Se", "Se", "Se", "La", "La", "La", "La"], "cartesian_positions_angstrom": [[-3.584, 5.188, -15.494], [0.077, 7.337, -15.408], [0.105, 3.128, -15.381], [-3.626, 0.86, -15.422], [-2.621, 7.235, -13.264], [-1.719, 3.73, -12.803], [-4.734, -0.941, -12.454], [-0.273, 5.723, -12.296], [-3.299, 5.241, -12.28], [-5.315, 1.148, -12.813], [-2.768, 1.645, -12.205], [0.102, 0.21, -11.797], [-7.754, -1.579, -11.253], [-5.337, -2.956, -11.284], [-5.531, 2.805, -11.164], [-0.036, 7.117, -11.104], [-2.027, -0.892, -11.085], [-1.421, 1.046, -11.101], [-7.543, -1.324, -9.454], [-4.964, 2.777, -9.418], [-2.48, 7.217, -9.388], [-0.959, 1.333, -9.118], [-0.605, 7.128, -9.091], [-3.461, 5.729, -9.031], [-5.914, 1.33, -8.863], [-5.761, -1.536, -9.032], [-3.216, 2.808, -8.954], [-0.864, 4.491, -8.901], [-3.327, 0.096, -8.857], [-5.762, 4.417, -8.95], [-5.0, -0.06, -8.045], [-2.532, 4.332, -8.084], [-7.452, -4.307, -8.07], [-7.451, 1.412, -7.678], [-4.992, 5.744, -7.692], [-2.54, 1.436, -7.692], [-1.521, -0.0, -6.763], [-1.725, 5.67, -6.741], [-6.729, 2.986, -6.713], [-4.254, -1.368, -6.708], [-6.723, -2.991, -6.755], [-6.524, -0.022, -6.687], [-1.743, 2.962, -6.729], [-4.213, 1.312, -6.662], [-4.022, 4.336, -6.715], [-0.023, 2.864, -5.888], [-2.503, -1.433, -5.895], [-4.984, 2.874, -5.89], [-4.999, 0.002, -5.289], [-7.48, -4.331, -5.305], [-2.498, 4.32, -5.308], [-3.252, -0.136, -4.475], [-0.755, 1.554, -4.478], [-3.471, 2.889, -4.461], [-5.746, 4.189, -4.479], [-3.245, 5.881, -4.468], [-5.972, -1.442, -4.461], [-0.772, 4.186, -4.472], [-5.744, 1.568, -4.456], [-0.984, 7.198, -4.471], [-2.492, 1.439, -3.657], [-4.984, -2.878, -3.657], [0.0, 5.755, -3.657], [0.0, 2.878, -3.064], [-2.492, -1.439, -3.064], [-4.984, 2.878, -3.064], [-6.72, 0.128, -2.24], [-1.736, 2.75, -2.24], [-6.498, -2.878, -2.24], [-1.736, 0.128, -2.24], [-4.228, -1.567, -2.24], [-1.513, 5.755, -2.24], [-4.228, 4.445, -2.24], [-6.72, 2.75, -2.24], [-4.005, 1.439, -2.24], [-4.984, 0.0, -1.417], [-7.476, -4.316, -1.417], [-2.492, 4.316, -1.417], [-2.492, 1.439, -0.823], [-4.984, 5.755, -0.823], [-7.476, 1.439, -0.823], [-0.757, 1.311, 0.0], [-5.741, -1.311, 0.0], [-0.979, 4.316, 0.0], [-3.249, 5.627, 0.0], [-0.757, 7.322, 0.0], [-3.471, 0.0, 0.0], [-5.741, 1.311, 0.0], [-3.249, 3.006, 0.0], [-5.963, 4.316, 0.0], [0.0, 2.878, 0.823], [-2.492, -1.439, 0.823], [-4.984, 2.878, 0.823], [-4.984, 0.0, 1.417], [-7.476, -4.316, 1.417], [-2.492, 4.316, 1.417], [-4.228, 1.567, 2.24], [-6.72, -0.128, 2.24], [-4.005, -1.439, 2.24], [-6.72, -2.75, 2.24], [-1.736, -0.128, 2.24], [-6.498, 2.878, 2.24], [-1.736, 5.884, 2.24], [-4.228, 4.188, 2.24], [-1.513, 2.878, 2.24], [-2.492, 1.439, 3.064], [-4.984, -2.878, 3.064], [0.0, 5.755, 3.064], [0.0, 2.878, 3.657], [-2.492, -1.439, 3.657], [-4.984, 2.878, 3.657], [-5.743, -1.565, 4.495], [-3.251, 0.126, 4.495], [-5.96, 1.439, 4.495], [-0.751, 7.072, 4.481], [-5.749, 4.446, 4.481], [-0.976, 1.431, 4.481], [-3.252, 2.742, 4.471], [-0.749, 4.446, 4.471], [-3.476, 5.762, 4.471], [-4.985, -0.0, 5.335], [-7.477, -4.317, 5.322], [-2.492, 4.316, 5.264], [-2.502, 1.425, 5.901], [-4.992, -2.864, 5.901], [0.016, 5.754, 5.901], [-1.725, 2.987, 6.673], [-1.725, 5.644, 6.673], [-4.027, 4.316, 6.673], [-4.231, -1.296, 6.75], [-4.24, 1.298, 6.751], [-6.483, -0.005, 6.752], [-6.719, 3.006, 6.752], [-1.513, -0.001, 6.753], [-6.721, -3.007, 6.753], [-4.987, 2.891, 7.558], [-2.478, 7.188, 7.558], [-0.011, 2.867, 7.558], [-2.493, 4.315, 8.041], [-4.984, -0.002, 8.189], [-7.476, 4.315, 8.195], [-0.774, 4.148, 8.83], [-3.208, 5.887, 8.829], [-3.497, 2.91, 8.83], [-3.208, -0.078, 9.027], [-5.805, 1.574, 9.029], [-5.94, -1.5, 9.029], [-0.944, 7.231, 9.071], [-0.742, 1.516, 9.072], [-5.791, 4.2, 9.072], [-0.118, 5.61, 9.765], [-2.558, 1.611, 9.766], [-4.801, 5.724, 9.766], [-7.324, -1.506, 10.46], [-2.512, -1.273, 10.458], [-5.119, 2.775, 10.459], [-1.603, 5.785, 11.02], [-1.666, 2.808, 11.023], [-4.21, 4.35, 11.023], [-6.832, 0.184, 11.167], [-3.904, 1.502, 11.164], [-4.22, -1.691, 11.164], [-2.492, 4.314, 11.877], [-1.911, -0.272, 11.992], [-6.288, 2.791, 11.992], [-6.75, -2.527, 11.99], [-4.984, -0.005, 12.526], [-1.438, 1.723, 13.107], [-0.78, 6.512, 13.104], [-5.261, 4.69, 13.106], [-3.864, 2.133, 14.965], [-3.688, -2.044, 14.964], [-7.385, -0.1, 14.966], [0.001, -0.002, 15.175], [-2.54, 0.016, 16.89], [-6.185, -2.117, 16.894], [-2.48, 4.316, 16.781], [-6.211, 2.104, 16.891], [-1.242, 2.17, 18.543], [-4.978, -0.003, 18.618], [-1.258, 6.461, 18.541], [-4.964, 4.303, 18.542], [-3.724, -2.172, 20.302], [0.008, 0.003, 20.291], [-3.721, 2.165, 20.304], [-0.007, 4.322, 20.29], [-2.474, -0.001, 22.11], [-6.217, -2.107, 22.116], [-2.456, 4.326, 22.109], [-6.227, 2.16, 22.12], [-4.946, 4.342, 23.831], [-1.256, 6.49, 23.888], [-4.924, 0.03, 23.928], [-1.256, 2.15, 23.865]]}}], "notes_on_the_results": {"notes": ["in cell 1 the two interfaces together hold much more O than the semiconductor's formula gives, as the search could add and remove atoms; a real contact with less O to draw on could have another barrier", "a negative interface energy may mean that the two crystals gain by reacting, or may come from where a free chemical potential was put in its range. The barrier is that of the arrangements found, and another search could give a different one", "the search could add or remove atoms at the chemical potentials given, as if from a reservoir, and the interface energy includes what that gained; had the two crystals been their only source, with pure elements left over, the same cells would give 0.50 J/m², or less if those elements reacted in turn"]}, "run_times": ["structure search with the learned potential PET-MAD (194 atoms): 824 s on 16 vCPUs (Intel Xeon).", "r²SCAN relaxation in our DFT code (194 atoms): 744 s on 16 vCPUs (Intel Xeon).", "r²SCAN single point in our DFT code (194 atoms): 1,809 s on 16 vCPUs (Intel Xeon)."]}